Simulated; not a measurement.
{"property": "capture of carriers at a defect's level", "host": "α-quartz SiO₂", "formula": "SiO2", "space_group": "P3_221", "defect": "Br on a site of O", "symbol": "Br_O", "level": "(0/-1)", "series": ["Capture at the levels of Br_O in α-quartz SiO₂", "Capture at the (0/-1) level of Br_O in α-quartz SiO₂, alone and with a neighbouring defect", "Capture at the (0/-1) level of defects on a site of O in α-quartz SiO₂", "Capture at the (0/-1) level of Br on an anion's site, in several hosts"], "method": "Every value is calculated by DFT, and not measured, in our plane-wave PAW DFT code. Each is under its method's name: the screened hybrid HSE06; DD-r²SCAN, which is r²SCAN with a share of 1/ε∞ = 0.417 of unscreened exact exchange; the middle-range hybrid HISS; or plain r²SCAN, whose gap is too narrow. The cell has 144 sites, on r²SCAN's lattice, with one mean-value k-point and smooth cutoffs centred on 510 eV (HSE06 and HISS) and 540 eV (DD-r²SCAN and r²SCAN). Each charge's start came from a search of many sites, shapes and spins in r²SCAN and HSE06. HSE06 relaxed those starts. To find two states that a downhill path joins, one charge's structure is then given the other charge and relaxed. Each method relaxed both states at those spins, and followed each along the line through the minima, with closed shells kept unpolarised. Lower electronic states were searched for at both minima's structures, and not at the other points. The points take a looser SCF tolerance than the default, which moved a test's energy by under 0.2 meV. Where the carrier leaves its orbital on the defect, the difference of the two curves is extended as a straight line. Levels have Kumagai and Oba's correction (Phys. Rev. B 89, 195205), and count from that method's own band edges. The ions beyond the cell are added, as a second vibration that a point charge displaces, to the relaxation energies, Huang–Rhys factors, light, barriers and cross-sections. Cross-sections follow Alkauskas, Yan and Van de Walle (Phys. Rev. B 90, 075202), on each method's anharmonic curves. All take HSE06's electron–phonon coupling with the bands within 26 meV of the edge, uncorrected for the cell's charge, and a point charge's Sommerfeld factor at HSE06's harmonic mean mass. That analysis is by our own code. There is no spin–orbit coupling, dispersion term, vibrational entropy or narrowing of the gap by vibrations.", "lab_check": {"result": "This kind missed most of the marks that were set before it was compared with measurements. Only its levels passed. The figures are HSE06's, mostly for Si, Ge and GaN, and no gate oxide or silicon nitride was checked.", "levels": "Passed in HSE06 and DD-r²SCAN, and missed in the other two. 55 of 57 were found, and missed by 0.13 eV on average (10% of the gap), and by up to 0.67. DD-r²SCAN's missed by 0.13, HISS's by 0.18 and r²SCAN's by 0.28. Differences within a host missed by 0.14 eV, which is 90% of their mean size, though those over 0.2 eV had the right sign in 93% of pairs. The only three in oxides (Ga₂O₃ and ZnO) were all about 0.4 eV too shallow (34 to 71% of their depth). HSE06's gaps of GaN and AlN are 8% too narrow, and the other hybrids' 5 to 16% too wide. Oxides' gaps may be further off.", "relaxation_energies": "Missed. 20 were too large by 0.17 eV on average (53% of the measured mean), as an offset and not a factor, and the other hybrids' were larger still. In GaN about 0.07 eV of that comes from how the measured ones are defined. Changes within a host were good to 28%, and those over 0.1 eV had the right sign in 96% of pairs. Ten phonon energies were 37% too low, largely as they leave out the ions beyond the cell.", "light": "Missed. All 16 energies were too low, by 0.45 eV on average (17%; DD-r²SCAN's missed by 12% and HISS's by 11%) and by up to 1.3 in ZnO, though changes over 0.2 eV within a host all had the right sign. Ten widths in GaN were within 11% on average, but their order was unreliable.", "cross_sections": "Missed badly. 30 of 44 got a value. The 16 that release under three times their relaxation energy were off by a median factor of 10, and by up to 10⁵. The other 14 were off by a median factor of about 6,000, and by up to 10¹⁰ or more, nearly all too low, as were all 7 at attractive centres.", "barriers": "Missed. The cross-sections' own had a value for only 11, which missed by 0.02 eV on average, or as much as their size. Of the 16 classical barriers on the curves, 8 were under 0.1 eV, and the rest were 0.12 to 2.3 eV. So a high barrier or a small cross-section here doesn't show that the real capture is slow."}, "known_error": "A random sample, of 69 levels of 25 defects, was repeated in HSE06 in a cell about twice as large, at one k-point. In gaps over 2 eV the levels moved by 0.3% of the gap on average, the relaxation energies by 1.5% of their mean and the barriers by 5% of theirs. In narrower gaps those were 1.3%, 7% and 27%, the last mostly in a few cases. Cross-sections typically moved under twofold, but at worst by over 10⁵ (in Ge). By the later, fuller set of those repeats, about one in nine distances between the minima, and one in seven Huang–Rhys factors, moved by 10% or more. Searching 26 crossings in all coordinates changed their barriers by about 20% of their mean, and lowered 5 by over 0.1 eV. In a small cell, VASP's HSE06 repeated 172 sums of the two relaxation energies to 0.3% of their mean in the wider gaps, and to 0.5% in the narrower. In one more it ended in another electronic state, and was 55% higher. A barrier that rests on an extended curve is rough. Searching 47 defects again, with three times the random moves, found a state that was over 0.1 eV lower at 5 of their 154 stable charges (3%), all in oxides.", "definitions": "Q is the mass-weighted distance along the straight line from the higher charge's minimum (x = 0) to the lower's (x = 1). A charge's relaxation energy is its energy at the other's structure above its own minimum. Its phonon energy is from the cell's curvature along Q about that minimum, and its Huang–Rhys factor counts the phonons in its relaxation. A barrier on the curves is the least classical energy at which the two states meet, with the carrier at its band's edge. Tunnelling or a crossing off the line can make a real activation energy far lower, and a repulsive centre's field adds to it. Marcus's is (released − λ)²/4λ, for the mean relaxation energy λ, where the two are within twofold. A capture is inverted if it releases more than the final charge's relaxation energy. Light's energies are vertical ones, between the level and that band's edge. They're given where they lie in the gap and both charges keep the carrier on the defect, and don't show that it glows. A width is at half height, for a Gaussian. It takes one vibration along the line for all those in the cell, and so is narrower than they would give wherever soft and stiff ones both take part. A cross-section is for direct capture by many phonons alone, into one final structure, and is the coefficient over √(3kT/m), with the density-of-states mass. It leaves out capture through excited or hydrogen-like states, other vibrations, Auger capture and light, so a real one can be far larger. The carrier is taken to be in its band, though many oxides trap holes by themselves. A host's atom between the sites, with an empty site beside it, has sometimes just swung aside by about 1 Å, with its bonds whole. A small v is a vacancy.", "notes_with_values_in_HSE06_unless_they_name_another_method": ["Some of these results are doubtful; see the notes after them."], "band_gap_eV": {"HSE06": 7.82, "DD-r²SCAN": 10.58, "HISS": 8.97, "r²SCAN": 6.61}, "level_above_valence_band_eV": {"HSE06": 5.69, "DD-r²SCAN": 7.71, "HISS": 6.6, "r²SCAN": 4.91}, "distance_between_the_minima_u½Å": {"HSE06": 6.98, "DD-r²SCAN": 7.52, "HISS": 7.5, "r²SCAN": 6.87}, "longest_move_of_an_atom_Å": {"HSE06": 0.53, "DD-r²SCAN": 0.55, "HISS": 0.56, "r²SCAN": 0.51}, "part_of_each_relaxation_energy_from_ions_beyond_the_cell_eV": 0.33, "states": [{"charge": 0, "net_spin_μB": 1, "structure_in_HSE06": "One Si lies between the sites, with 3 O at 1.60 to 1.64 Å. One Br lies 0.58 Å from a 2-fold site of O, with 1 Si at 2.15 Å. A 4-fold site of Si is empty, 1.32 Å from the Si and 1.79 Å from the Br. Those two atoms are 3.10 Å apart.", "relaxation_energy_eV": {"HSE06": 2.59, "DD-r²SCAN": 2.85, "HISS": 2.85, "r²SCAN": 2.51}, "phonon_energy_meV": {"HSE06": 22, "DD-r²SCAN": 21, "HISS": 21, "r²SCAN": 22}, "Huang_Rhys_factor": {"HSE06": 110.0, "DD-r²SCAN": 120.0, "HISS": 120.0, "r²SCAN": 100.0}}, {"charge": -1, "net_spin_μB": 0, "structure_in_HSE06": "One Si lies between the sites, with 3 O at 1.64 to 1.68 Å and 1 Si at 2.57 Å. One Br lies 0.62 Å from a 2-fold site of O, with 1 Si at 2.14 Å. A 4-fold site of Si is empty, 1.62 Å from the Si and 1.75 Å from the Br. Those two atoms are 3.34 Å apart.", "relaxation_energy_eV": {"HSE06": 1.87, "DD-r²SCAN": 1.95, "HISS": 1.97, "r²SCAN": 1.76}, "phonon_energy_meV": {"HSE06": 26, "DD-r²SCAN": 25, "HISS": 26, "r²SCAN": 26}, "Huang_Rhys_factor": {"HSE06": 62.0, "DD-r²SCAN": 67.0, "HISS": 66.0, "r²SCAN": 58.0}}], "electron_capture": {"reaction": "Br_O(0) + e⁻ → Br_O(-1)", "centre": "neutral", "energy_released_eV": {"HSE06": 2.13, "DD-r²SCAN": 2.87, "HISS": 2.38, "r²SCAN": 1.7}, "barrier_on_the_curves_eV": {"HSE06": 0.03, "HISS": 0.06, "r²SCAN": 0.0}, "Marcus's_barrier_eV": {"HSE06": 0.0, "DD-r²SCAN": 0.02, "HISS": 0.0, "r²SCAN": 0.02}, "emitted_light_eV": {"HSE06": 0.27, "DD-r²SCAN": 0.92, "HISS": 0.4}, "its_width_at_0_K_eV": {"DD-r²SCAN": 0.53}, "absorbed_light_that_frees_the_carrier_eV": {"HSE06": 4.72, "DD-r²SCAN": 5.72, "HISS": 5.23, "r²SCAN": 4.21}, "doubts_on_the_cross_section": "A value over 8.7e-14 cm² passes what s-wave scattering allows at 300 K, so it only shows that the capture is very fast.", "direct_multiphonon_cross_section_at_300_K_cm²": {"HSE06": 2.2e-13, "DD-r²SCAN": 2.4e-15, "HISS": 1.3e-13, "r²SCAN": 4.2e-13}, "its_range_among_the_hybrids_in_decades": 2.0, "in_HSE06": {"coupling_eV_per_u½Å": 0.072, "coupling_taken_at": "Br_O(-1)", "Sommerfeld_factor_at_300_K": 1.0, "coefficient_at_300_K_cm³_per_s": 3.7e-06, "cross_section_cm²": {"150 K": 2.9e-13, "450 K": 1.9e-13}, "its_activation_energy_near_300_K_eV": -0.01}}, "hole_capture": {"reaction": "Br_O(-1) + h⁺ → Br_O(0)", "centre": "attractive", "energy_released_eV": {"HSE06": 5.69, "DD-r²SCAN": 7.71, "HISS": 6.6, "r²SCAN": 4.91}, "barrier_rests_on_an_extended_curve_in": "HSE06, DD-r²SCAN and HISS", "barrier_on_the_curves_eV": {"DD-r²SCAN": "over 2.5", "HISS": "over 2.5"}, "Marcus's_barrier_eV": {"HSE06": 1.34, "DD-r²SCAN": "over 2.5", "HISS": 1.81, "r²SCAN": 0.9}, "emitted_light_eV": {"HSE06": 3.1, "DD-r²SCAN": 4.86, "HISS": 3.74, "r²SCAN": 2.4}, "its_width_at_0_K_eV": {"HSE06": 0.66, "DD-r²SCAN": 0.68, "HISS": 0.68, "r²SCAN": 0.65}, "absorbed_light_that_frees_the_carrier_eV": {"HSE06": 7.56, "DD-r²SCAN": 9.66, "HISS": 8.57}, "doubts_on_the_cross_section": "An attractive centre often captures much faster through its hydrogen-like states.", "direct_multiphonon_cross_section_at_300_K_cm²": {"HSE06": "under 1e-24", "DD-r²SCAN": "under 1e-24", "HISS": "under 1e-24", "r²SCAN": 6.5e-21}, "in_HSE06": {"coupling_eV_per_u½Å": 0.016, "coupling_taken_at": "Br_O(0)", "Sommerfeld_factor_at_300_K": 63.0}}, "agreement_between_methods": {"the_level_lies": {"in the gap's upper half": "HSE06, DD-r²SCAN, HISS and r²SCAN"}, "the_lower_barrier_on_the_curves_is": {"the electron's": "HSE06, DD-r²SCAN, HISS and r²SCAN"}, "the_electron's_capture_is": {"inverted": "HSE06, DD-r²SCAN and HISS", "not inverted": "r²SCAN"}, "the_hole's_capture_is": {"inverted": "HSE06, DD-r²SCAN, HISS and r²SCAN"}, "range_of_λ_among_the_hybrids_as_percent_of_its_mean": 8}, "atoms_in_HSE06": {"orbital_that_takes_the_carrier": "By Löwdin's projections at x = 0.4 and one k-point, which can make like atoms differ, it has 60% on Si1 (mostly p), 6% on O3 (mostly p), 6% on Si2 (mostly p) and 5% on O1 (mostly p), and 1% on the half of the atoms that is furthest from the defect.", "bonds_and_near_distances_that_change_most_Å_from_0_to_-1": ["Si2–Si1 3.436 → 2.569", "Si2–O7 1.598 → 1.714", "Si2–O4 1.615 → 1.679", "O5–Si2 1.609 → 1.667", "Si2–O6 1.611 → 1.663", "O2–Si1 1.631 → 1.679"], "columns": "atom | place at x = 0, in Å from the defect's middle | move to x = 1, in Å | moments at x = 0 and 1, in μB | Bader charges likewise", "nearest_atoms": ["Si1 | 0.15 -1.36 0.55 | 0.06 -0.04 0.48 | 0.57 0.00 | 2.55 1.99", "Br1 | -0.08 1.52 -0.58 | 0.06 -0.11 -0.17 | 0.00 0.00 | -0.70 -0.70", "O1 | -1.17 -0.72 1.19 | 0.04 0.22 0.10 | 0.07 0.00 | -1.69 -1.69", "O2 | -0.01 -1.53 -1.06 | 0.01 -0.24 0.47 | 0.07 0.00 | -1.67 -1.67", "O3 | 1.43 -0.39 0.85 | 0.07 0.04 0.07 | 0.07 0.00 | -1.68 -1.68", "O4 | 2.18 -1.93 2.79 | 0.23 -0.01 0.01 | 0.02 0.00 | -1.68 -1.68", "O5 | 0.04 -3.52 2.98 | -0.01 -0.28 0.11 | 0.03 0.00 | -1.69 -1.69", "Si2 | 0.95 -2.43 3.71 | -0.08 0.04 -0.41 | 0.02 0.00 | 3.35 3.12", "O6 | 0.03 -1.19 4.17 | -0.02 0.03 -0.16 | 0.00 0.00 | -1.68 -1.68", "O7 | 1.61 -3.07 5.02 | -0.09 0.11 -0.23 | 0.00 0.00 | -1.68 -1.66"]}, "curves_in_HSE06": {"columns": "x | Q in u½Å | the cell's energy in eV above its own minimum, of Br_O(0) | of Br_O(-1). Brackets mark a point that the curve leaves out, as one charge's electrons are changing their state there or before it, and a dash one that wasn't obtained.", "points": ["-0.89 | -6.20 | 2.610 | 4.975", "-0.67 | -4.66 | 1.414 | 3.712", "-0.45 | -3.15 | 0.619 | 2.778", "-0.24 | -1.66 | 0.163 | 2.096", "0.00 | 0.00 | 0.000 | 1.535", "0.20 | 1.40 | 0.102 | 1.148", "0.40 | 2.79 | 0.386 | 0.780", "0.60 | 4.19 | 0.829 | 0.423", "0.80 | 5.59 | 1.437 | 0.128", "1.00 | 6.98 | 2.258 | 0.000", "1.22 | 8.51 | 3.475 | 0.225", "1.35 | 9.41 | 4.366 | 0.633", "1.63 | 11.42 | – | 2.646"]}, "host_crystal": {"primitive_cell_Å": ["4.9192 0.0000 0.0000", "-2.4596 4.2602 0.0000", "0.0000 0.0000 5.4160"], "supercell_matrix": [[-2, 1, 0], [-2, -3, 0], [2, 1, 2]], "nearest_image_Å": 13, "means_over_directions_in_r²SCAN": {"optical_permittivity": 2.4, "static_permittivity": 4.5, "mean_longitudinal_optical_phonon_meV": 124}, "masses_of_one_band_and_valley_in_HSE06": {"electron": {"density_of_states": 0.49, "harmonic_mean": 0.49}, "hole": {"density_of_states": 4.2, "harmonic_mean": 3.0}}}, "notes_on_the_results": {"notes_with_values_in_HSE06_unless_they_name_another_method": ["A level that involves a strongly relaxed state can depend on the cell. "]}, "run_times": ["HSE06 relaxation and search for lower electronic states in our DFT code, 3 runs (144 atoms): 18 to 26 s each on one H200.", "HSE06 in our DFT code: both charges' relaxations, the points of both curves, and the searches for lower electronic states (144 atoms): 132 s on one H200.", "HSE06 relaxation of the perfect supercell, and band edges in the primitive cell, in our DFT code (144 atoms): 15 s on one H200.", "HSE06 electron–phonon couplings with the band edges in our DFT code (144 atoms): 113 s on one H200.", "DD-r²SCAN in our DFT code: both charges' relaxations, the points of both curves, and the searches for lower electronic states (144 atoms): 198 s on one H200.", "DD-r²SCAN relaxation of the perfect supercell, and band edges in the primitive cell, in our DFT code (144 atoms): 14 s on one H200.", "HISS in our DFT code: both charges' relaxations, the points of both curves, and the searches for lower electronic states (144 atoms): 175 s on one H200.", "HISS relaxation of the perfect supercell, and band edges in the primitive cell, in our DFT code (144 atoms): 24 s on one H200.", "r²SCAN in our DFT code: both charges' relaxations, the points of both curves, and the searches for lower electronic states (144 atoms): 429 s on 32 vCPUs (AMD EPYC).", "r²SCAN relaxation of the perfect supercell, and band edges in the primitive cell, in our DFT code (144 atoms): 10 s on 32 vCPUs (AMD EPYC)."]}